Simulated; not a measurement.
{"formula": "Cu3NbSeS3", "space_group": "R3m", "property": "surface energy and band edges", "of": {"face": "(1 0 -1 1)", "terminations": ["half a plane of Cu, with 2 S at 1.41 Å beneath it as cut", "half a plane of Cu, with Se at 1.34 Å beneath it as cut"]}, "method": {"name": "r²SCAN on a slab, with HSE06 for the band edges that are marked so", "program": "dft", "known_error": "In our tests on ten faces, ionisation energies were on average 0.4 eV off in HSE06 and 0.8 in r²SCAN, and up to 1.1 and 1.7 too low (MgO), and seven faces' affinities 0.3 and 0.4 eV off on average, and up to 0.9 and 1.2; the surface energy is untested."}, "notes": ["The band edges are the crystal's own, and leave out the face's states in the gap, which either side may hold.", "The cut leaves half of one plane on each side, and a face that ends in a whole plane can have very different values.", "The slab's two sides differ, so its energy and stress are their means, and any pair of numbers is in the order of the terminations.", "The slab is bare and stoichiometric. A learned potential (PET-OMat) chose its cut and starting positions, from which r²SCAN relaxed it, with its middle held. A reconstruction may have been missed.", "The remaining notes are on the crystal's structure and ground state.", "r²SCAN puts Cu's and Ag's filled d levels too high, so such a compound's gap is typically 0.6 to 1.1 eV too narrow, and can close."], "structure": {"cell": {"a": 7.885, "c": 9.412}, "sites": [["Cu", "9b", 0.1637, 0.8363, 0], ["Nb", "3a", 0, 0, 0.1705], ["Se", "3a", 0, 0, 0.4296], ["S", "9b", 0.1743, 0.8257, 0.7528]], "relaxed_in": "r²SCAN", "starting_structure": "a calculated one from the Open Quantum Materials Database", "slab": {"atoms": 64, "thickness_A": 22.1, "surface_cell": {"a": 7.75, "b": 7.89, "gamma": 90.0}}}, "values": {"mean_surface_energy_J_per_m2": 0.49, "ionisation_energy_eV": [4.74, 4.75], "electron_affinity_eV": [3.01, 3.02], "ionisation_energy_hse06_eV": [5.21, 5.2], "electron_affinity_hse06_eV": [2.74, 2.73], "empty_surface_states_below_conduction_bottom_eV": 0.21, "mean_tensile_surface_stress_averaged_over_directions_N_per_m": -0.1, "outer_atoms_move_out_from_slab_middle_A": [{"Cu": -0.29}, {"Cu": -0.29}]}, "ground_state": {"method": "r²SCAN", "program": "dft", "energy_above_hull_meV_per_atom": 0, "magnetic_order": "none"}, "notes_on_the_results": {"notes": ["The cut breaks 4.9 Cu–S (2.33 to 2.35 Å) and 1.6 Cu–Se (2.49 Å) bonds per nm², besides 3.3 Cu–Nb (2.75 to 2.78 Å) contacts, for the two new faces together."]}, "run_times": {"this_property": ["The learned potential PET-OMat, first guess at the structure, which DFT may not use (8 atoms): 11 s on 4 vCPUs (AMD EPYC).", "The learned potential PET-OMat, screening and relaxations of candidate slabs, 4 runs (at most 128 atoms): from 76 s (1 face) to 5.0 min (12 faces) on 16 vCPUs (AMD EPYC), summing to 9.1 min.", "r²SCAN single point, 11 runs: from 16 s (32 atoms, 16 k-points, cell with vacuum) to 91 s (48 atoms, 49 k-points, cell with vacuum) on 16 vCPUs (AMD EPYC), summing to 7.5 min.", "r²SCAN single point, 13 runs: from 9 s (8 atoms, 72 k-points) to 81 s (8 atoms, 1,029 k-points) on 4 vCPUs (AMD EPYC), summing to 7.5 min.", "r²SCAN relaxation in a fixed cell, 6 runs (9 k-points, cell with vacuum): from 19 s (24 atoms, 5 steps) to 63 s (64 atoms, 5 steps) on 16 vCPUs (AMD EPYC), summing to 3.5 min.", "r²SCAN single point with band energies, 3 runs (cell with vacuum): from 61 s (40 atoms, 12 k-points, bands at 29 k-points) to 92 s (64 atoms, 9 k-points, bands at 16 k-points) on 16 vCPUs (AMD EPYC), summing to 3.8 min.", "r²SCAN single point with band energies (8 atoms, 54 k-points, bands at 1 k-point): 8 s on 4 vCPUs (AMD EPYC).", "HSE06 single point with band energies (8 atoms, 54 k-points, bands at 4 k-points): 24 s on 16 vCPUs (AMD EPYC).", "HSE06 single point, 3 runs (cell with vacuum): from 44 s (24 atoms, 6 k-points) to 81 s (48 atoms, 4 k-points) on 16 vCPUs (AMD EPYC), summing to 2.8 min.", "Together these used 7.7 vCPU-hours.", "These runs were for 6 cuts of its faces together."]}}